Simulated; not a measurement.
{"formula": "Pr2Ni2Cd", "space_group": "P4/mbm", "property": "relaxed structure and formation energy", "method": {"name": "r²SCAN", "program": "our DFT code", "known_error": "On compounds of trivalent lanthanides with 4f in the core in our tests, it missed measured volumes by 1.5% and five formation enthalpies by 0.1 eV per atom on average. Its competing phases and elements may have used one too. Put on one zero, their energies agreed within 0.13 meV per atom in nine of ten, but about one magnetic run in fifty ended in another state."}, "notes": ["A learned potential took the relaxation's first steps, and DFT finished it. No distortion of lower symmetry was looked for, except any that an order of spins or orbitals brings, so the crystal may be unstable against one.", "The hull is built from a list of measured and predicted phases of these elements, in the same method. Most of those were relaxed by a learned potential and then loosely by DFT, which in a few left the potential's cell as it was.", "The states at the Fermi level are averaged over about 0.1 eV.", "The formation energy is relative to double hcp Pr, ferromagnetic fcc Ni and hcp Cd.", "A real form can lie above another if it is made at high pressure or temperature. DFT can also misrank two forms, as r²SCAN puts rutile above anatase, and hcp Co above bcc.", "Pr is calculated as trivalent, with its 4f electrons held in the core, so their moment and levels are left out. Its PAW file is pslibrary's, regenerated with an added f projector that was set by agreement with VASP.", "Holding 4f in the core leaves false steps in formation energy from one lanthanide to the next. The energy above the hull mostly cancels these steps. A frozen 4f shell overstates the lanthanides' contraction. In our r²SCAN tests against measured cells, insulators' volumes were typically 2% too large with Pr or Nd and 1 to 2% too small with Dy to Tm, against 0.5% too large with Y, La or Lu."], "values": {"formation_energy_eV_per_atom": -0.304, "energy_above_hull_meV_per_atom": 22, "band_gap_eV": 0.0, "states_at_fermi_level_per_eV_per_atom": 0.63, "unenhanced_sommerfeld_coefficient_mJ_per_K2_per_mol_of_atoms": 1.48, "density_g_per_cm3": 7.78, "volume_Å3_per_atom": 21.84, "magnetic_order_without_4f_moments": "none", "dimensions_of_bonding": 3, "is_polar": false, "nearest_neighbours_Å": {"Ni–Ni": 2.42, "Pr–Ni": 2.93, "Ni–Cd": 3.03}, "neighbours": {"Pr": "6 Ni (2 at 2.93 and 4 at 2.97 Å), 4 Cd at 3.37 Å and 7 Pr (1 at 3.82, 2 at 3.85 and 4 at 3.92 Å)", "Ni": "1 Ni at 2.42 Å, 6 Pr (2 at 2.93 and 4 at 2.97 Å) and 2 Cd at 3.03 Å", "Cd": "4 Ni at 3.03 Å and 8 Pr at 3.37 Å"}, "shortest_distances_of_other_pairs_Å": {"Cd–Cd": 3.85}, "lowest_mixture_of_other_formulas": [{"formula": "Pr11Ni4Cd9", "space_group": "Cmmm", "share_of_atoms": 0.533, "formation_energy_eV_per_atom": -0.36, "structure_is_from": "Alexandria"}, {"formula": "PrNi2", "space_group": "P6/mmm", "share_of_atoms": 0.467, "formation_energy_eV_per_atom": -0.248, "structure_is_from": "Alexandria"}], "energy_above_that_mixture_meV_per_atom": 4}, "measured": ["Measured at an unlisted temperature: a = 7.529 Å and c = 3.810 Å (Zeitschrift für Naturforschung B 60, 271, 2005; COD 7222760). The relaxed volume is 1.2% larger. In the measured cell, the relaxed fractional coordinates put every atom within 0.05 Å of its measured place. One Ni atom's nearest Ni in the measured crystal lies at 2.52 Å, and in the relaxed one those two lie 2.42 Å apart. Either the calculation or the measurement may be at fault, since published coordinates are often much less sure than the cell.", "Measured: volume 21.60 Å³/atom (diffraction)."], "structure": {"cell": {"a": 7.536, "c": 3.847}, "sites": [["Pr", "4g", 0.1791, 0.6791, 0], ["Ni", "4h", 0.3863, 0.8863, 0.5], ["Cd", "2b", 0, 0, 0.5]], "relaxed_in": "r²SCAN", "before_relaxation": {"source": "a measured one from the Crystallography Open Database", "space_group": "P4/mbm", "cell": {"a": 7.529, "c": 3.81}, "sites": [["Pr", "4g", 0.1763, 0.6763, 0], ["Ni", "4h", 0.3816, 0.8816, 0.5], ["Cd", "2b", 0, 0, 0.5]]}}, "notes_on_the_results": {"notes": ["The crystal lies 22 meV per atom above another structure of this formula, one built by analogy with a form of La₂Ni₂Cd, in space group Cmmm. That structure has a formation energy of −0.326 eV per atom and 22.4 Å³ per atom, and is listed with 5 atoms in its primitive cell. On its own mesh of k-points, that structure's gap is zero in r²SCAN.", "The relaxed crystal is itself among the listed phases, one from the Materials Project, and the Materials Project or the COD lists a sample in its space group.", "No lower state came from starting with parallel or opposed spins."]}, "run_times": {"relaxation_and_ground_state": ["The learned potential PET-OMat, first guess at the structure, which DFT may not use (10 atoms): 8 s on 4 vCPUs (AMD EPYC).", "Our DFT code, r²SCAN single point, 9 runs (10 atoms): from 10 s (160 k-points, light settings) to 34 s (160 k-points, spin-polarised, light settings) on 4 vCPUs (AMD EPYC), summing to 2.9 min.", "Our DFT code, r²SCAN single point, 3 runs (20 atoms, 96 k-points, spin-polarised, light settings): 14 to 21 s each on 16 vCPUs (AMD EPYC), summing to 53 s.", "Our DFT code, r²SCAN relaxation, 2 runs (10 atoms, 5 steps): 10 s (180 k-points) and 15 s (400 k-points) on 16 vCPUs (AMD EPYC).", "Our DFT code, r²SCAN single point with band energies (10 atoms, 216 k-points, bands at 128 k-points): 13 s on 16 vCPUs (AMD EPYC).", "Together these used 36 vCPU-minutes."]}}